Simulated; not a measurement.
{"reaction": "Te(NHMe)2 → Te(NHMe) + NHMe", "what": "Loss of NHMe from bis(methylamido)tellurium as a radical, in the gas", "ligands": {"NHMe": "methylamido"}, "about": "Each species is calculated as one uncharged molecule in vacuum, in its lowest form found, whatever its form in a real solid, liquid or vapour. Molecules are chosen to fill series, and some have never been made.", "series": ["Loss of NHMe from M(NHMe)2 as a radical, in the gas", "Loss of X from TeX2 as a radical, in the gas", "Loss of NHMe from Te(NHMe)Z as a radical, in the gas"], "method": {"program": "The DFT code, in Gaussian basis sets, with all electrons and scalar relativity (X2C).", "structures": "Shapes, conformers and spins were searched with the learned potential OrbMol-v2. The lowest few of each spin were then relaxed in PBE0-D3(BJ), which also gave the harmonic vibrations. That used x2c-TZVPPall on C and H, and the energies' basis on other atoms.", "energies": "Single points on those structures, each with a search for lower electronic states, in x2c-TZVPPall (quadruple zeta from K on) with added diffuse functions, and with no counterpoise correction. Open shells are unrestricted, and so is a singlet where that lowers it. Each species has the spin that is lowest in ωB97M-V, which is the main method. ωB97M(2) is a double hybrid.", "CCSD(T)": "On restricted Hartree–Fock orbitals, in x2c-TZVPPall, plus MP2's change on going to x2c-QZVPPall with added diffuse functions. Hf to Hg instead have cc-pwCVTZ-PP and cc-pwCVQZ-PP, with core potentials. The valence is correlated, with any shells just under it, and the rest is frozen. It isn't extrapolated to a complete basis.", "thermal_terms": "An ideal gas at 1 bar, of rigid rotors with PBE0-D3(BJ)'s unscaled harmonic vibrations. The entropy of modes under about 100 cm⁻¹ is damped by Grimme's formula. Only one conformer counts, so entropies and free energies of floppy molecules are rough. All the methods share these terms, and the spin–orbit shift.", "charges_and_bond_orders": "Intrinsic charges and spin populations come from the DFT code's own form of intrinsic atomic orbitals, and bond orders are Wiberg–Mayer indices in similar orbitals.", "spin_orbit_coupling": "Its shift is that of self-consistent two-component PBE0, in a triple-zeta basis with spin–orbit core potentials on heavy atoms. A light degenerate radical has its first-order lowering instead, and a free F, Cl or Br atom has its hydride's shift plus that lowering (an atom's from the DFT code's built-in PBE atom)."}, "check_against_measurements": "This reaction counts as unchecked, as the check had too few cases like it. On 36 measured main-group bond enthalpies (nearly all to H, halogens or alkyls, and none of them to Ga or In), ωB97M-V is off by a mean of 10 kJ/mol (3.1%), and passes the marks that were set beforehand.", "check_of_the_search": "Of 139 random reactions that were searched again, with 2.5 times the effort and other random starts, 0 of 263 species and 2 of 32 saddles came out over 4 kJ/mol lower. The largest fall in a barrier was 41 kJ/mol (13%). The reaction enthalpies moved by a mean of 0.1 kJ/mol (0.04%). That leaves out 1 whose repeat hadn't ended.", "products_less_reactants": {"enthalpy_at_298_K_kJ_per_mol": {"ωB97M-V": 200.1, "PBE0-D3(BJ)": 193.7, "r²SCAN-D4": 179.9, "ωB97M(2)": 210.1, "CCSD(T)": 207.3}, "agreement": "The 5 values agree on its sign. They span 30 kJ/mol, or 15% of ωB97M-V's.", "its_parts_kJ_per_mol": {"ωB97M-V electronic energy": 217.2, "spin–orbit shift": -4.4, "PBE0-D3(BJ) zero-point energy": -15.9, "heating to 298 K": 3.2}, "PBE0-D3(BJ)_entropy_at_298_K_J_per_mol_K": 183, "ωB97M-V_Gibbs_energy_at_1_bar_kJ_per_mol": {"298 K": 146, "500 K": 109, "700 K": 72}, "D3(BJ)_dispersion's_part_of_PBE0's_value_kJ_per_mol": 10.2}, "the_broken_bond_in_PBE0-D3(BJ)": {"ligand": "NHMe", "distances_Å": {"Te–N": 2.001}, "bond_order": 0.9, "relaxed_force_constant_N_per_m": 254, "ligand's_intrinsic_charge_e": -0.3, "ligand's_Bader_charge_e": -0.46, "electronic_energy_to_part_the_unrelaxed_fragments_kJ_per_mol": 218, "their_relaxation_afterwards_kJ_per_mol": {"the rest": -3, "the ligand": -5}}, "ceilings_on_the_rate": {"method": "A rough ceiling, as no path was searched: the equilibrium constant, times the rate at which the two products would rejoin if every collision of hard spheres 5 Å across did so, and at most kT/h. A barrier to rejoining, a change of spin or the need to line up makes the real rate lower, perhaps by powers of ten. It's the forward rate alone, in the high-pressure limit, so a small molecule at a reactor's pressure can be far slower, and a surface far faster. The rates aren't checked against measurements, and an error of 10 kJ/mol changes one 8-fold at 300 °C. The methods share their entropies, whose error can be tenfold too, and isn't in the spread.", "200 °C": {"log10_of_the_rate_per_s": {"ωB97M-V": -2.6, "PBE0-D3(BJ)": -1.9, "r²SCAN-D4": -0.4, "ωB97M(2)": -3.7, "CCSD(T)": -3.4}, "spread_across_methods_in_powers_of_ten": 3.3, "in_ωB97M-V": {"set_by": "the products' parting", "ΔH_kJ_per_mol": 199, "log10_of_the_prefactor_of_exp(−ΔH/RT)_per_s": 19.3}}, "300 °C": {"log10_of_the_rate_per_s": {"ωB97M-V": 1.2, "PBE0-D3(BJ)": 1.7, "r²SCAN-D4": 3.0, "ωB97M(2)": 0.2, "CCSD(T)": 0.5}, "spread_across_methods_in_powers_of_ten": 2.7, "in_ωB97M-V": {"set_by": "the products' parting", "ΔH_kJ_per_mol": 198, "log10_of_the_prefactor_of_exp(−ΔH/RT)_per_s": 19.2}}, "400 °C": {"log10_of_the_rate_per_s": {"ωB97M-V": 3.8, "PBE0-D3(BJ)": 4.3, "r²SCAN-D4": 5.4, "ωB97M(2)": 3.0, "CCSD(T)": 3.2}, "spread_across_methods_in_powers_of_ten": 2.3, "in_ωB97M-V": {"set_by": "the products' parting", "ΔH_kJ_per_mol": 197, "log10_of_the_prefactor_of_exp(−ΔH/RT)_per_s": 19.1}}}, "species": [{"species": "Te(NHMe)2", "name": "bis(methylamido)tellurium", "formula": "C2H8N2Te", "spin": "singlet", "starts_relaxed": {"by the learned potential": 32, "by DFT, until clearly higher": 3}, "in_PBE0-D3(BJ)": {"bonds_to_the_centre": [{"ligand": "NHMe", "count": 2, "distances_Å": {"Te–N": 2.001}, "bond_order": 0.9, "relaxed_force_constant_N_per_m": 254, "ligand's_intrinsic_charge_e": -0.3}], "angles_degrees": {"N–Te–N": [107]}, "centre's_charge_e": {"intrinsic": 0.61, "Bader": 0.92}, "dipole_moment_D": 1.93, "highest_filled_level_eV": -5.99, "orbital_gap_eV": 5.51, "zero_point_energy_kJ_per_mol": 284.1, "entropy_at_298_K_J_per_mol_K": 369, "strongest_harmonic_infrared_bands_[cm⁻¹,km/mol]": [[474, 193], [657, 50], [1117, 83], [3006, 145], [3063, 75]], "atoms_Å": "Te 0.000 0.000 0.000; C 1.804 0.296 2.404; N 1.746 0.079 0.973; H 1.042 -0.316 2.890; H 1.640 1.337 2.707; H 2.779 -0.018 2.789; H 2.460 0.579 0.466; C -1.268 2.394 1.340; N -0.803 1.830 0.089; H -1.811 1.628 1.896; H -0.467 2.771 1.986; H -1.960 3.218 1.143; H -0.329 2.500 -0.497"}}, {"species": "Te(NHMe)", "name": "(methylamido)tellurium", "formula": "CH4NTe", "spin": "doublet", "⟨S²⟩_in_ωB97M-V": 0.755, "starts_relaxed": {"by the learned potential": 24, "by DFT, until clearly higher": 3}, "in_PBE0-D3(BJ)": {"bonds_to_the_centre": [{"ligand": "NHMe", "count": 1, "distances_Å": {"Te–N": 1.967}, "bond_order": 1.22, "relaxed_force_constant_N_per_m": 357, "ligand's_intrinsic_charge_e": -0.14}], "centre's_charge_e": {"intrinsic": 0.14, "Bader": 0.34}, "centre's_intrinsic_spin_population": 0.72, "dipole_moment_D": 2.06, "highest_filled_level_eV": -5.87, "orbital_gap_eV": 2.95, "zero_point_energy_kJ_per_mol": 139.6, "entropy_at_298_K_J_per_mol_K": 307, "strongest_harmonic_infrared_bands_[cm⁻¹,km/mol]": [[361, 73], [1141, 39], [3014, 62], [3072, 24], [3637, 43]], "atoms_Å": "Te 0.000 0.000 0.000; C -0.252 0.725 -2.949; N 0.323 -0.122 -1.936; H -1.119 1.240 -2.537; H 0.457 1.480 -3.305; H -0.581 0.132 -3.808; H 1.073 -0.721 -2.239"}}, {"species": "NHMe", "name": "methylaminyl radical", "formula": "CH4N", "smiles": "C[NH]", "spin": "doublet", "⟨S²⟩_in_ωB97M-V": 0.754}], "run_times": ["search over shapes, conformers and spins, with the learned potential OrbMol-v2, 3 runs (6 to 13 atoms): 15 to 92 s each on 4 vCPUs (AMD EPYC, Intel Xeon).", "PBE0-D3(BJ) relaxations and vibrations, in the DFT code, 3 runs (6 to 13 atoms): 23 to 251 s each on 4 vCPUs (AMD EPYC).", "single points in four functionals, with PBE0's charges and bond orders, in the DFT code, 3 runs (6 to 13 atoms): 20 to 111 s each on 4 vCPUs (AMD EPYC).", "PBE0 single points without and with spin–orbit coupling, in the DFT code, 3 runs (6 to 13 atoms): 8 to 46 s each on 4 vCPUs (AMD EPYC).", "CCSD(T) in a triple-zeta basis, and MP2 in a quadruple-zeta one, in the DFT code (13 atoms): 60 s on 16 vCPUs (AMD EPYC).", "CCSD(T) in a triple-zeta basis, and MP2 in a quadruple-zeta one, in the DFT code (7 atoms): 65 s on 8 vCPUs (AMD EPYC).", "CCSD(T) in a triple-zeta basis, and MP2 in a quadruple-zeta one, in the DFT code (6 atoms): 11 s on 4 vCPUs (AMD EPYC).", "PBE0-D3(BJ) single points of the two unrelaxed fragments, in the DFT code (7 atoms): 11 s on 4 vCPUs (AMD EPYC)."]}